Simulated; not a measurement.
{"formula": "LiPH2Se2", "space_group": "C2/m", "property": "band gap", "method": {"name": "HSE06, without phonons or spin–orbit coupling, but for the values that name the coupling", "program": "dft", "known_error": "In our tests on 150 semiconductors to which it gave 1 to 4 eV, HSE06 missed the measured gap by 0.3 eV on average, and was up to about 1 eV too narrow in ionic ones."}, "notes": ["Coordinates of k are in the reciprocal axes of the conventional cell."], "values": {"band_gap_eV": 2.46, "gap_type": "direct", "valence_top_at": "zone-boundary point k = (1, 0, −0.5)", "conduction_bottom_at": "zone-boundary point k = (1, 0, −0.5)", "least_direct_gap_eV": 2.46, "band_gap_with_spin_orbit_eV": 2.46}, "structure": {"cell": {"a": 10.231, "b": 6.909, "c": 6.557, "beta": 110.07}, "sites": [["Li", "4g", 0, 0.2434, 0], ["P", "4i", 0.2998, 0, 0.2688], ["H", "8j", 0.1229, 0.3399, 0.6177], ["Se", "4i", 0.1016, 0, 0.3223], ["Se", "4i", 0.2993, 0, 0.9378]], "relaxed_in": "r²SCAN+rVV10", "starting_structure": "a calculated one, made by putting other elements into a structure from the Materials Project or the Crystallography Open Database and relaxing it with the learned potential PET-OMat"}, "ground_state": {"method": "r²SCAN+rVV10", "program": "dft", "energy_above_hull_meV_per_atom": 8, "band_gap_eV": 1.82, "magnetic_order": "none"}, "notes_on_the_results": {"notes": ["Spin–orbit coupling doesn't change the gap in r²SCAN on this structure, and so is taken not to change HSE06's."]}, "run_times": {"this_property": ["HSE06 single point with band energies (12 atoms, 48 k-points, bands at 3 k-points): 12 s on 16 vCPUs (AMD EPYC).", "r²SCAN single point, 2 runs (12 atoms): 8 s (48 k-points) and 18 s (180 k-points) on 4 vCPUs (Intel Xeon).", "r²SCAN single point with band energies (12 atoms, 48 k-points, bands at 101 k-points): 7 s on 16 vCPUs (AMD EPYC).", "r²SCAN single point with band energies (12 atoms, 48 k-points, bands at 25 k-points): 13 s on 4 vCPUs (Intel Xeon).", "r²SCAN+SOC single point with band energies (12 atoms, 48 k-points, with a search for the band edges over many further k-points): 7 s on 16 vCPUs (AMD EPYC).", "Together these used 9.5 vCPU-minutes.", "Of these, the runs added for a study of the band edges with spin–orbit coupling (methods run: r²SCAN, r²SCAN+SOC) used 6.3 vCPU-minutes.", "A calculation may also rest on runs that weren't added for it."]}}